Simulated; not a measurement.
{"formula": "SrSO4", "space_group": "Pnma", "property": "the elastic constants, and the bulk, shear and Young's moduli", "method": {"name": "small strains, starting from the crystal as relaxed in revPBE+D3", "program": "our DFT code", "run_in": "revPBE+D3", "as_run": ["Our DFT code strained the relaxed crystal, in revPBE+D3."], "in_general": "The cell is strained slightly along each independent direction, its atoms are relaxed, and the elastic constants are read from the stresses, in the ground state's own method and magnetic order. The moduli are Hill's means for a dense polycrystal at 0 K. They say how a perfect crystal gives at first, and nothing of when it yields or breaks. Our DFT code, VASP or ABINIT gives the forces and stresses, and our own scripts fit the constants to them. Outside our DFT code they also relax the atoms, and they correct VASP's stress for its cutoff."}, "notes": ["Our DFT code strained the relaxed crystal, in revPBE+D3."], "caution": "Some of these results are doubtful; see the notes after them.", "structure": {"cell": {"a": 8.384, "b": 5.415, "c": 6.931}, "sites": [["Sr", "4c", 0.1835, 0.25, 0.1588], ["S", "4c", 0.0619, 0.25, 0.6829], ["O", "4c", 0.1962, 0.25, 0.5415], ["O", "4c", 0.4041, 0.25, 0.9119], ["O", "8d", 0.0767, 0.025, 0.81]], "relaxed_in": "revPBE+D3", "starting_structure": "a measured one from the Crystallography Open Database"}, "values": {"bulk_modulus_in_GPa": null, "shear_modulus_in_GPa": null, "Young's_modulus_in_GPa": null}, "notes_on_the_results": {"notes": ["Stiffness: a strain of about 1% moves atoms by up to 0.19 Å, too far for the stresses to be taken as linear in it, so there are no reliable elastic constants. The crystal is very soft along that motion, or unstable. Atoms of the site O2 move furthest, one of them roughly along [02−1], under the strain ε₁ = +1%, ε₄ = +1.5% (x along a and y in the plane of a and b).", "A linear fit to the stresses all the same gives, in GPa, C₁₁ = 101, C₁₂ = 45.6, C₁₃ = 45.1, C₂₂ = 88.1, C₂₃ = 33.0, C₃₃ = 110, C₄₄ = 5.4, C₅₅ = 37.7, C₆₆ = 23.2 (atoms relaxed under strains of about 1%, x along a and y in the plane of a and b). Hill's mean of those gives a bulk modulus of 60.3 GPa and a shear modulus of 20.1 GPa. These numbers may be far off, and don't count as results."]}, "run_times": {"this_calculation": ["Our DFT code, revPBE+D3 relaxation in a fixed cell for the elastic constants, 6 runs (24 atoms, 72 k-points): from 45 s (6 steps) to 2.0 min (18 steps) on 16 vCPUs, summing to 6.9 min."]}}